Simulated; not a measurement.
{"formula": "Ni2TiIn", "space_group": "Fm-3m", "property": "relaxed structure and formation energy", "method": {"name": "r²SCAN", "program": "dft", "known_error": "On alloys and other crystals with few anions or none in our tests, it missed measured formation enthalpies by 0.05 eV per atom and volumes by 1.5% on average."}, "notes": ["A learned potential took the relaxation's first steps, and DFT finished it. No distortion of lower symmetry was looked for, except any that an order of spins or orbitals brings, so the crystal may be unstable against one.", "The hull is built from a list of measured and predicted phases of these elements, in the same method. Most of those were relaxed by a learned potential and then loosely by DFT, which in a few left the potential's cell as it was.", "In our tests the cohesive energies of 22 transition metals missed by 0.4 eV per atom on average, and a compound carries its elements' errors in proportion.", "The states at the Fermi level are averaged over about 0.1 eV."], "caution": "Some of these results are doubtful; see the notes after them.", "values": {"formation_energy_eV_per_atom": -0.369, "energy_above_hull_meV_per_atom": 22, "cohesive_energy_eV_per_atom": 4.47, "band_gap_eV": 0.0, "states_at_fermi_level_per_eV_per_atom": 0.87, "unenhanced_sommerfeld_coefficient_mJ_per_K2_per_mol_of_atoms": 2.04, "density_g_per_cm3": 8.33, "volume_Å3_per_atom": 13.95, "magnetic_order": "none", "dimensions_of_bonding": 3, "is_polar": false, "nearest_neighbours_Å": {"Ni–In": 2.63, "Ni–Ti": 2.63}, "neighbours": {"Ni": "4 In at 2.63 Å, 4 Ti at 2.63 Å and 6 Ni at 3.03 Å", "Ti": "8 Ni at 2.63 Å and 6 In at 3.03 Å", "In": "8 Ni at 2.63 Å and 6 Ti at 3.03 Å"}, "lowest_mixture_of_other_formulas": [{"formula": "Ti2Ni2In", "space_group": "P4_2/mnm", "share_of_atoms": 0.446, "formation_energy_eV_per_atom": -0.444, "structure_is_from": "the Materials Project"}, {"formula": "TiNi3", "space_group": "P6_3/mmc", "share_of_atoms": 0.286, "formation_energy_eV_per_atom": -0.465, "structure_is_from": "the Materials Project"}, {"formula": "Ni2In3", "space_group": "P-3m1", "share_of_atoms": 0.268, "formation_energy_eV_per_atom": -0.223, "structure_is_from": "the Materials Project"}], "energy_above_that_mixture_meV_per_atom": 22}, "measured": ["The measured enthalpy of formation is −0.295 eV per atom, by high-temperature direct reaction calorimetry, taken here to be of the form with space group Fm-3m (Yin et al., Journal of Alloys and Compounds, 2015).", "A measured enthalpy of formation is usually for about 298 K, and from the elements in their standard states. It includes zero-point motion and the heat that the compound and its elements take up from 0 K, which a calculated formation energy leaves out.", "Measured: formation enthalpy -114 kJ/mol (by high-temperature direct reaction calorimetry)."], "structure": {"cell": {"a": 6.067}, "sites": [["Ni", "8c", 0.25, 0.25, 0.25], ["Ti", "4a", 0, 0, 0], ["In", "4b", 0.5, 0.5, 0.5]], "relaxed_in": "r²SCAN", "before_relaxation": {"source": "a calculated one from the Materials Project", "space_group": "Fm-3m", "cell": {"a": 6.126}, "sites": [["Ni", "8c", 0.25, 0.25, 0.25], ["Ti", "4a", 0, 0, 0], ["In", "4b", 0.5, 0.5, 0.5]]}}, "notes_on_the_results": {"notes": ["The formation energy is relative to ferromagnetic fcc Ni, ω-Ti (lower in r²SCAN than its usual form) and tetragonal In.", "Learned potentials relaxed some other structures of this formula and put them higher, and DFT didn't calculate them, so one may still be lower. The nearest is in space group P4/mmm, and is estimated to lie about 15 meV per atom higher.", "The relaxed crystal is itself among the listed phases, one from the Materials Project, and the Materials Project or the COD lists a sample in its space group.", "No lower state came from starting with parallel or opposed spins."]}, "run_times": {"relaxation_and_ground_state": ["r²SCAN single point, 15 runs: from 1 s (4 atoms, 8×8×8 k-mesh, light settings) to 38 s (8 atoms, 256 k-points, spin-polarised, light settings) on 4 vCPUs (AMD EPYC), summing to 3.1 min.", "r²SCAN relaxation, 2 runs (4 atoms, 4 steps): 10 s (9×9×9 k-mesh) and 15 s (16×16×16 k-mesh) on 4 vCPUs.", "r²SCAN single point with band energies (4 atoms, 9×9×9 k-mesh, bands at 132 k-points): 4 s on 4 vCPUs (AMD EPYC).", "Together these used 14 vCPU-minutes."]}}